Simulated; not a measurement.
{"title": "Diffusion of Mg through Os, by vacancies", "series": ["Guests in Os, on the host's site", "Mg in elemental metals, on the host's site"], "method": "Plane-wave PAW DFT in our DFT code, in a neutral periodic cell of the ideal crystal, of fixed size, at 0 K, with no zero-point energy or spin–orbit coupling. The learned potential PET-OMat-S 1.0 proposed starting structures, and gives none of the values. r²SCAN relaxed them with quicker settings: a 3×3×2 k-mesh, a smearing of 0.2 eV, coarser grids, larger cores for a host's late metals, and plane waves that fade out around 390 eV. r²SCAN's energies are single points at those structures, on a 6×6×5 mesh (interpolated from a coarser one) with that cutoff at 570 eV and a search for lower electronic and magnetic states, and are extrapolated from a smearing of 0.1 eV to none. PBEsol, RPBE and optB86b-vdW gave single points on the coarse mesh, with spin only where r²SCAN has moments and with those structures stretched to each one's own lattice, and take r²SCAN's correction for the mesh.", "search": "The potential found 7 forms and tried 35 paths between them. r²SCAN then made 8 relaxations, screened the saddles that could matter by single points, and made 10 climbing-image elastic bands, from bent starts. No saddle's vibrations were calculated. The search allows one vacancy, within 4.9 Å of the guest, and at most one host atom on a wrong site, so it leaves out clusters of vacancies. This is diffusion through the perfect lattice, while in a real film grain boundaries are often much faster.", "definitions": "The migration barrier is the highest saddle of the lowest path found on which the guest can travel without end, over the defect's lowest form. The pair has to travel as a whole, so the vacancy must also get round the guest, or leave it and come back. A binding energy is positive where the two attract. The activation energies are the highest saddle over the lone guest on its site, with and without the cost of making the vacancy, and hold at low temperature while few guests are paired. But where a vacancy costs less than the binding energy, most guests on these sites are paired in equilibrium, so the one with equilibrium vacancies counts from the pair, and equals the migration barrier. Clusters aren't allowed for. A guest that prefers another sort of site has to pay that difference too. A removed host atom joins the host. A relaxation volume is by how much the defect would swell the crystal at a fixed shape (which the bulk modulus also assumes), and directions are on the conventional cell's three axes.", "known_errors": "Against measurements, the main method's activation energies were 7% off on average (0.23 eV, and at worst 32% too low, for Pt in Pt) for self-diffusion in 9 metals, and 6% off on average (0.22 eV, and at worst 17% too high, for Al in Zr) for 14 solutes in Ni, W, Ti and Zr. Differences between guests in one host were off by 0.28 eV, which is 74% of their mean size, and 10 of the 11 over 0.3 eV had the right sign. That misses our mark for the differences. The barrier wasn't checked apart from the other terms. In tests, a final mesh 1.6 times as dense moved 9 barriers by 0.01 eV on average (0.4% of their size, and 0.03 eV at most), and 21 vacancies' formation energies by 0.03 eV on average (1.4% of their size, and 0.13 eV at most). Cells of twice the size moved 14 barriers by 0.09 eV on average (3.0% of their size, and 0.39 eV at most), and 12 vacancies' formation energies by 0.07 eV on average (2.3% of their size, and 0.29 eV at most). VASP in our DFT code's place moved 7 barriers by 0.01 eV on average (0.3% of their size, and 0.02 eV at most), and 4 vacancies' formation energies by 0.01 eV on average (0.3% of their size, and 0.02 eV at most). The search can miss a lower path or form. Of 53 routes that a test searched again, twice as hard and with other potentials, 4 ended with a saddle or a resting form over 0.1 eV lower, and 2 with one that much higher, by up to 23% of the barrier. Binding energies are less sure in proportion. The denser mesh moved 7 of them by 0.03 eV on average (9% of their size, and 0.06 eV at most), and the larger cells moved 10 by 0.04 eV (10%, and 0.14 eV at most).", "host": {"name": "Os", "structure": "hexagonal close-packed", "space_group": "P6_3/mmc (194)", "r²SCAN lattice constants, Å": [2.738, 2.738, 4.318], "r²SCAN bulk modulus, GPa": 427, "supercell": "96 sites, at least 10.95 Å from their images"}, "values": {"migration barrier, eV": {"r²SCAN": 3.21, "PBEsol": 3.26, "RPBE": 2.97, "optB86b-vdW": 3.09}, "vacancy's formation energy, eV": {"r²SCAN": 3.27, "PBEsol": 3.48, "RPBE": 3.08, "optB86b-vdW": 3.31}, "activation energy with equilibrium vacancies, eV": {"r²SCAN": 6.1, "PBEsol": 6.33, "RPBE": 5.68, "optB86b-vdW": 6.03}, "binding energy of the lowest pair, eV": {"r²SCAN": 0.39, "PBEsol": 0.41, "RPBE": 0.37, "optB86b-vdW": 0.37}, "activation energy at a fixed concentration of vacancies, eV": {"r²SCAN": 2.82, "PBEsol": 2.85, "RPBE": 2.6, "optB86b-vdW": 2.72}, "r²SCAN binding energy of a pair 4.71 Å apart, partly with the quicker settings, eV": 0.04, "the path's highest hop that moves the guest": {"in which": "the guest moves 2.5 Å", "its top over the lowest pair, eV": {"r²SCAN": 1.03, "PBEsol": 1.05, "RPBE": 0.98, "optB86b-vdW": 1.02}}, "directions": "That barrier is for travel within the (0 0 1) plane or any equivalent. A vacancy that goes further than 4.9 Å from the guest wasn't tried, and might open more directions at that barrier.", "migration barrier in all three dimensions (an upper bound), eV": {"r²SCAN": 3.31, "PBEsol": 3.36, "RPBE": 3.08, "optB86b-vdW": 3.18}, "agreement": "r²SCAN, PBEsol, RPBE and optB86b-vdW put the migration barrier from 2.97 to 3.26 eV, a spread of 9% of r²SCAN's value."}, "rates": {"about": "Each is log₁₀ of a rate in s⁻¹, as ν exp(−E/kT) with that functional's energy. ν is 3.3 THz, the frequency in a sine-shaped well of the limiting hop's r²SCAN height, length and mass. That leaves out the entropy and the number of equivalent hops, which can add two or more decades, and an error of 0.1 eV is 0.75 decades at 400 °C.", "one pair's passages over the highest saddle": {"100 °C": {"r²SCAN": -30.8, "PBEsol": -31.4, "RPBE": -27.6, "optB86b-vdW": -29.2}, "400 °C": {"r²SCAN": -11.5, "PBEsol": -11.8, "RPBE": -9.7, "optB86b-vdW": -10.6}, "800 °C": {"r²SCAN": -2.6, "PBEsol": -2.8, "RPBE": -1.4, "optB86b-vdW": -2.0}}, "one guest atom's, with equilibrium vacancies": {"100 °C": {"r²SCAN": -69.8, "PBEsol": -72.9, "RPBE": -64.1, "optB86b-vdW": -68.9}, "400 °C": {"r²SCAN": -33.1, "PBEsol": -34.9, "RPBE": -30.0, "optB86b-vdW": -32.6}, "800 °C": {"r²SCAN": -16.1, "PBEsol": -17.2, "RPBE": -14.1, "optB86b-vdW": -15.8}}}, "the lowest form, in r²SCAN": {"form": "The guest is on a site of Os, 0.14 Å from its centre. Empty site: Os (2.5 Å from the guest).", "guest's nearest atoms' distances, Å": {"Os": [2.67, 2.67, 2.7, 2.7, 2.76, 2.76, 2.76, 2.81, 2.81, 2.84, 2.84]}, "guest's Bader charge, e": 1.61, "guest's Bader volume, Å³": 4.8, "guest's moment, μB": 0.0, "relaxation volume, Å³": -2.1, "atoms around the guest (x y z from it, Å)": "Os -1.46 -0.74 2.11; Os -0.09 1.64 2.11; Os 2.70 0.01 -0.12; Os 1.34 -2.34 -0.12; Os 1.31 2.42 -0.09; Os -1.44 -2.35 -0.09; Os 1.31 -0.76 -2.31; Os -0.08 1.62 -2.30; Os -1.44 -0.74 -2.30; Os -1.46 2.43 -0.11; Os -2.84 0.05 -0.11"}, "the highest saddle, in r²SCAN": {"on a hop in which": "an atom of Os moves 2.66 Å", "that atom's nearest atoms' distances, Å": {"Os": [2.42, 2.47, 2.47, 2.55, 2.83, 2.83, 2.86, 2.86]}, "guest's nearest atoms' distances, Å": {"Os": [2.69, 2.69, 2.72, 2.73, 2.73, 2.74, 2.78, 2.78, 2.81, 2.84, 2.85]}, "guest's Bader charge, e": 1.61, "guest's Bader volume, Å³": 4.8, "guest's moment, μB": 0.0, "relaxation volume, Å³": 1.4, "atoms around the guest (x y z from it, Å)": "Os -0.07 1.50 -2.23; Os -0.08 1.50 2.23; Os -1.49 2.28 0.00; Os 1.32 -0.92 2.20; Os 1.32 -0.92 -2.20; Os 2.74 -0.14 0.00; Os -1.42 -0.91 -2.20; Os -1.42 -0.91 2.20; Os -2.81 -0.11 0.00; Os -1.41 -2.46 0.00; Os 1.31 -2.53 0.00"}, "path": {"about": "Energies here are r²SCAN's with the quicker settings, over form A, which is the lowest with the final ones. These hops can be repeated without end, and each round advances the guest by 2.37 Å along [1 -1 0] on average.", "forms": {"A": {"energy, eV": 0.0, "form": "The guest is on a site of Os, 0.14 Å from its centre. Empty site: Os (2.5 Å from the guest)."}, "B": {"energy, eV": 0.15, "form": "The guest is on a site of Os, 0.12 Å from its centre. Empty site: Os (2.6 Å from the guest)."}, "C": {"energy, eV": 0.35, "form": "The guest is on a site of Os, 0.0 Å from its centre. Empty site: Os (4.7 Å from the guest)."}}, "hops": [{"from": "B", "to": "C", "in which": "an atom of Os moves 2.66 Å", "top, eV": 3.28}, {"from": "C", "to": "B", "in which": "an atom of Os moves 2.66 Å", "top, eV": 3.28}, {"from": "B", "to": "B", "in which": "an atom of Os moves 2.8 Å", "top, eV": 3.22}, {"from": "B", "to": "B", "in which": "the guest moves 2.5 Å", "top, eV": 1.06}]}, "run_times": ["r²SCAN relaxation of the perfect supercell, in our DFT code (96 atoms): 90 s on 16 vCPUs (AMD EPYC).", "r²SCAN single points at the full cutoff, on the fine mesh with a search for lower electronic states, and on the coarse mesh, in our DFT code, 2 runs (95 to 96 atoms): 1,422 to 1,762 s each on 16 vCPUs (AMD EPYC).", "single points in PBEsol, RPBE, optB86b-vdW, in our DFT code, 2 runs (95 to 96 atoms): 238 to 382 s each on 8 vCPUs (AMD EPYC).", "relaxations of a reference crystal or molecule in each functional, in our DFT code, 4 runs (2 atoms): 7 to 20 s each on 8 vCPUs (AMD EPYC, AMD EPYC 9755).", "a search for forms and paths with the learned potential PET-OMat-S 1.0, which only proposes structures (95 atoms): 242 s on 8 vCPUs (AMD EPYC).", "a stretch of the search for the lowest path, which is many r²SCAN relaxations and elastic bands, in our DFT code (95 atoms): 211 s on one H100.", "r²SCAN single points at the full cutoff, on the fine mesh with a search for lower electronic states, and on the coarse mesh, in our DFT code, 7 runs (95 to 96 atoms): 40 to 66 s each on one H100.", "single points in PBEsol, RPBE, optB86b-vdW, in our DFT code, 2 runs (95 to 96 atoms): 14 to 88 s each on one H100.", "a search for single sites' forms with the learned potential PET-OMat-S 1.0, which only proposes structures, 2 runs (95 to 96 atoms): 39 to 122 s each on 4 vCPUs (AMD EPYC, Intel Xeon).", "r²SCAN relaxations of one site, in our DFT code, 2 runs (95 to 96 atoms): 135 to 149 s each on 8 vCPUs (AMD EPYC, AMD EPYC 9755)."]}